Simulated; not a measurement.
{"formula": "Pt3Sn", "space_group": "Pm-3m", "property": "surface energy and work function", "of": {"face": "(1 1 1)", "termination": "Pt3Sn, with Pt3Sn at 2.32 Å beneath it as cut"}, "method": {"name": "r²SCAN on a slab", "program": "dft", "known_error": "In our r²SCAN tests, work functions were 0.2 eV too low on average and up to 0.7 (37 faces of 16 crystals), and five elements' mean surface energies within 21% of measurement; compounds' are untested."}, "notes": ["The surface stress is rough: in our test on one face of a metal, it went from 0.8 to 1.9 N/m with the mesh and the thickness.", "The cut breaks 21.4 Pt–Pt (2.85 Å) and 21.4 Pt–Sn (2.85 Å) bonds per nm², for the two new faces together.", "The slab is bare and stoichiometric. A learned potential (PET-OMat) chose its cut and starting positions, from which r²SCAN relaxed it. A reconstruction may have been missed, and no other thickness was tried.", "The values leave out spin–orbit coupling."], "structure": {"cell": {"a": 4.025}, "sites": [["Pt", "3c", 0, 0.5, 0.5], ["Sn", "1a", 0, 0, 0]], "relaxed_in": "r²SCAN", "starting_structure": "a measured one from the Crystallography Open Database", "slab": {"atoms": 28, "thickness_A": 16.3, "surface_cell": {"a": 5.69, "b": 5.69, "gamma": 60.0}}}, "values": {"surface_energy_J_per_m2": 1.37, "work_function_eV": 5.2, "tensile_surface_stress_averaged_over_directions_N_per_m": 4.6, "outer_atoms_move_out_from_slab_middle_A": {"Pt": -0.06, "Sn": 0.18}}, "ground_state": {"method": "r²SCAN", "program": "dft", "energy_above_hull_meV_per_atom": 0, "magnetic_order": "none"}, "notes_on_the_results": {"notes": ["The remaining notes are on the crystal's structure and ground state.", "Spin–orbit coupling takes the ground state's density of states at the Fermi level from 0.30 to 0.37 per eV per atom."]}, "run_times": {"this_property": ["The learned potential PET-OMat, first guess at the structure, which DFT may not use (4 atoms): 11 s on 4 vCPUs (Intel Xeon).", "The learned potential PET-OMat, screening and relaxations of candidate slabs, 3 runs (at most 112 atoms): from 35 s (1 face) to 78 s (8 faces) on 16 vCPUs (AMD EPYC), summing to 2.5 min.", "r²SCAN relaxation in a fixed cell, 6 runs (cell with vacuum): from 45 s (28 atoms, 49 k-points, 4 steps) to 6.7 min (40 atoms, 35 k-points, 4 steps) on 16 vCPUs, summing to 18 min.", "r²SCAN single point, 5 runs (cell with vacuum): from 18 s (28 atoms, 100 k-points) to 84 s (40 atoms, 70 k-points) on 16 vCPUs (AMD EPYC), summing to 4.9 min.", "r²SCAN single point, 6 runs: from 33 s (4 atoms, 3,332 k-points) to 2.8 min (8 atoms, 1,610 k-points) on 4 vCPUs (Intel Xeon), summing to 8.6 min.", "Together these used 7.4 vCPU-hours.", "These runs were for 6 cuts of its faces together."]}}